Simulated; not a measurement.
{"formula": "Sc2ZrRh4Zn", "space_group": "R-3m", "property": "relaxed structure and formation energy", "method": {"name": "r²SCAN", "program": "dft", "known_error": "On alloys and other crystals with few anions or none in our tests, it missed measured formation enthalpies by 0.05 eV per atom and volumes by 1.5% on average. Its competing phases and elements may have used any of our builds. Put on one zero, their energies agreed within 0.13 meV per atom in nine of ten, but about one magnetic run in fifty ended in another state."}, "notes": ["A learned potential took the relaxation's first steps, and DFT finished it. No distortion of lower symmetry was looked for, except any that an order of spins or orbitals brings, so the crystal may be unstable against one.", "The hull is built from a list of measured and predicted phases of these elements, in the same method. Most of those were relaxed by a learned potential and then loosely by DFT, which in a few left the potential's cell as it was.", "In our tests the cohesive energies of 22 transition metals missed by 0.4 eV per atom on average, and a compound carries its elements' errors in proportion.", "The states at the Fermi level are averaged over about 0.1 eV.", "A label such as Rh1 counts that element's sites, in the structure's order.", "Our list of phases has no other structure of this formula, so none was compared."], "values": {"formation_energy_eV_per_atom": -0.93, "energy_above_hull_meV_per_atom": 31, "cohesive_energy_eV_per_atom": 5.55, "band_gap_eV": 0.0, "states_at_fermi_level_per_eV_per_atom": 0.26, "unenhanced_sommerfeld_coefficient_mJ_per_K2_per_mol_of_atoms": 0.6, "density_g_per_cm3": 8.56, "volume_Å3_per_atom": 15.96, "magnetic_order": "none", "dimensions_of_bonding": 3, "is_polar": false, "nearest_neighbours_Å": {"Sc–Rh": 2.63, "Zr–Rh": 2.7, "Rh–Zn": 2.75}, "neighbours": {"Sc": "8 Rh at 2.63 to 2.91 Å, 3 Zn at 3.08 Å and 3 Zr at 3.27 Å", "Zr": "8 Rh (2 at 2.70 and 6 at 2.75 Å) and 6 Sc at 3.27 Å", "Rh1": "4 Sc (1 at 2.63 and 3 at 2.68 Å), 1 Zr at 2.70 Å, 3 Zn at 2.77 Å and 6 Rh (3 at 3.15 and 3 at 3.23 Å)", "Rh2": "3 Zr at 2.75 Å, 1 Zn at 2.75 Å, 4 Sc (3 at 2.81 and 1 at 2.91 Å) and 6 Rh (3 at 3.15 and 3 at 3.17 Å)", "Zn": "8 Rh (2 at 2.75 and 6 at 2.77 Å) and 6 Sc at 3.08 Å"}, "lowest_mixture_of_other_formulas": [{"formula": "ScRh", "space_group": "Pm-3m", "share_of_atoms": 0.5, "formation_energy_eV_per_atom": -1.075, "structure_is_from": "the Materials Project"}, {"formula": "ZrRh2Zn", "space_group": "Fm-3m", "share_of_atoms": 0.5, "formation_energy_eV_per_atom": -0.848, "structure_is_from": "the Materials Project"}], "energy_above_that_mixture_meV_per_atom": 31}, "structure": {"cell": {"a": 4.489, "c": 21.957}, "sites": [["Sc", "6c", 0, 0, 0.2424], ["Zr", "3a", 0, 0, 0], ["Rh", "6c", 0, 0, 0.1227], ["Rh", "6c", 0, 0, 0.3747], ["Zn", "3b", 0, 0, 0.5]], "relaxed_in": "r²SCAN", "before_relaxation": {"source": "a calculated one from the Alexandria database", "space_group": "R-3m", "cell": {"a": 4.527, "c": 22.086}, "sites": [["Sc", "6c", 0, 0, 0.2428], ["Zr", "3a", 0, 0, 0], ["Rh", "6c", 0, 0, 0.1228], ["Rh", "6c", 0, 0, 0.3747], ["Zn", "3b", 0, 0, 0.5]]}}, "notes_on_the_results": {"notes": ["The formation energy is relative to hcp Sc (ferromagnetic in r²SCAN, unlike the real metal; the moments lower that metal by about 40 meV per Sc atom), ω-Zr (lower in r²SCAN than its usual form), fcc Rh and hcp Zn.", "No lower state came from starting with parallel spins.", "Its electrons could fill whole bands, but these overlap the next by at least 1.03 eV."]}, "run_times": {"relaxation_and_ground_state": ["The learned potential PET-MAD, first guess at the structure, which DFT may not use (8 atoms): 12 s on 4 vCPUs (Intel Xeon).", "r²SCAN single point, 5 runs (8 atoms): from 8 s (108 k-points, spin-polarised) to 28 s (864 k-points) on 4 vCPUs, summing to 79 s.", "r²SCAN relaxation (8 atoms, 338 k-points, 5 steps): 18 s on 4 vCPUs (AMD EPYC).", "r²SCAN single point with band energies (8 atoms, 392 k-points, bands at 180 k-points): 8 s on 16 vCPUs (AMD EPYC).", "Together these used 9.4 vCPU-minutes."]}}